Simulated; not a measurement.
{"formula": "Sc6CoRu", "space_group": "I4/mmm", "property": "a calculation that gave no result", "of": {"calculation": "magnetocrystalline anisotropy", "settings": {"functional": "r2SCAN", "self-consistent": false}}, "method": {"name": "magnetocrystalline anisotropy, for the crystal as relaxed in r²SCAN", "program": "dft"}, "notes": ["The remaining notes are on the crystal's structure and ground state.", "r²SCAN puts the magnetic metals Cr, Fe and Co too low in energy beside many of their compounds, so one that has been made can seem unstable, most of all where that element is among its competing phases.", "r²SCAN can give a metal moments that are too large, or that the real one lacks, and can choose the wrong order."], "structure": {"cell": {"a": 4.588, "c": 15.771}, "sites": [["Sc", "4e", 0, 0, 0.2518], ["Sc", "8g", 0, 0.5, 0.0958], ["Co", "2a", 0, 0, 0], ["Ru", "2b", 0, 0, 0.5]], "relaxed_in": "r²SCAN", "starting_structure": "a calculated one from the Alexandria database"}, "ground_state": {"method": "r²SCAN", "program": "dft", "energy_above_hull_meV_per_atom": 33, "magnetic_order": "ferromagnetic"}, "notes_on_the_results": {"notes": ["The anisotropy is not settled, since the spins' response to spin–orbit coupling could not be solved."]}, "run_times": {"this_calculation": ["r²SCAN single point with force-theorem magnetic anisotropy, stopped by an error (8 atoms, 243 k-points, spin-polarised): 27 s on 16 vCPUs (Intel Xeon)."]}}